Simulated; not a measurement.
{"series": "P in place of Ga at the dislocations of GaP", "what_changes": "the dislocation", "about": "These values are gathered from the members' own records, and the series may have further members that aren't given here. A pair of members is compared in the methods that have both. The methods disagree on it if two put it in opposite orders, each by more than any stated margin, and it's otherwise too close to tell if one is within that margin. Signs are counted likewise. A percentage is null where the mean size is within the margin. Agreement between methods doesn't show that they're right.", "quantities": [{"quantity": "the binding energy at the best place found, with the Fermi level at mid-gap unless a note says otherwise, in eV (positive for attraction)", "methods_and_checks": ["Plane-wave PAW DFT, on periodic arrays of dislocations 1 to 4 nm apart. r²SCAN relaxed the structures, and the other methods are single points. This kind of calculation missed its small check against measurements. In Si, r²SCAN binds neutral O 44% and neutral B 90% more strongly than measured, and neutral Au 53% more weakly, though measurements average over sites. A weaker check of sites, mostly against images of nitride alloys, passed with 9 of 10: in eight cases in GaN, AlN and diamond (four from one experiment) r²SCAN puts the solute on the observed side of the core, as its size alone would, and in GaN it picks the dislocation that gathers more Al, but not the one that gathers more Mg. Binding energies in other hosts, and the charge levels, are unchecked."], "members": [{"member": "90° Shockley partial (Ga core; double period)", "note": "Its charge is +2 at the core and +1 in the perfect crystal. Its record lists doubts.", "r²SCAN": 1.87, "HSE06": 2.06, "dielectric-dependent r²SCAN hybrid": 1.98}, {"member": "90° Shockley partial (P core; double period)", "note": "Its charge is −2 at the core and +1 in the perfect crystal. In r²SCAN the clean cell would itself take up charge at that Fermi level, so the neutral line isn't the true reference there. Its record lists other doubts.", "r²SCAN": 2.02, "HSE06": 1.73, "dielectric-dependent r²SCAN hybrid": 1.96}, {"member": "30° Shockley partial (Ga core)", "note": "Its charge is +2 at the core and +1 in the perfect crystal. Its record lists doubts.", "r²SCAN": 1.7, "HSE06": 1.9, "dielectric-dependent r²SCAN hybrid": 1.81}, {"member": "30° Shockley partial (P core)", "note": "Its charge is 0 at the core and +1 in the perfect crystal.", "r²SCAN": 1.24, "HSE06": 1.2, "dielectric-dependent r²SCAN hybrid": 1.21}, {"member": "perfect 60° dislocation (Ga core)", "note": "Its charge is 0 at the core and +1 in the perfect crystal.", "r²SCAN": 3.17, "HSE06": 3.18, "dielectric-dependent r²SCAN hybrid": 3.23}, {"member": "perfect 60° dislocation (P core)", "note": "Its charge is +2 at the core and +1 in the perfect crystal. Its record lists doubts.", "r²SCAN": 1.46, "HSE06": 1.7, "dielectric-dependent r²SCAN hybrid": 1.57}, {"member": "Lomer edge dislocation (Ga core)", "note": "Its charge is +2 at the core and +1 in the perfect crystal. Its record lists doubts.", "r²SCAN": 2.29, "HSE06": 2.54, "dielectric-dependent r²SCAN hybrid": 2.43}, {"member": "Lomer edge dislocation (P core)", "note": "Its charge is 0 at the core and +1 in the perfect crystal. Its record lists other doubts.", "r²SCAN": 1.26, "HSE06": 1.21, "dielectric-dependent r²SCAN hybrid": 1.24}, {"member": "perfect screw dislocation (glide set)", "note": "Its charge is 0 at the core and +1 in the perfect crystal.", "r²SCAN": 1.71, "HSE06": 1.66, "dielectric-dependent r²SCAN hybrid": 1.72}], "agreement": {"margin": 0.03, "all methods": {"on_each_member's_sign": {"agree": 9, "disagree": 0}, "on_each_pair's_order": {"agree": 30, "disagree": 3, "too_close_to_tell": 3}}, "HSE06 against r²SCAN": {"on_each_member's_sign": {"agree": 9, "disagree": 0}, "on_each_pair's_order": {"agree": 30, "disagree": 3, "too_close_to_tell": 3}, "mean_difference": 0.0511, "mean_absolute_difference_as_percent_of_the_mean_size": 7.9, "mean_absolute_difference_in_changes_between_members_as_percent_of_their_mean_size": 31.1}, "dielectric-dependent r²SCAN hybrid against r²SCAN": {"on_each_member's_sign": {"agree": 9, "disagree": 0}, "on_each_pair's_order": {"agree": 33, "disagree": 0, "too_close_to_tell": 3}, "mean_difference": 0.0478, "mean_absolute_difference_as_percent_of_the_mean_size": 3.9, "mean_absolute_difference_in_changes_between_members_as_percent_of_their_mean_size": 13.1}}}]}